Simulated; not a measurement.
{"material": "amorphous Hf₀.₈Sm₀.₂O₁.₉ on GaN", "family": "amorphous insulators on GaN and silicon carbide", "design": {"channel": "GaN", "host": "Hf", "guest": "Sm", "share": 0.2, "nitrogen": 0}, "what": "band alignment of amorphous Hf₀.₈Sm₀.₂O₁.₉ on GaN(0001)", "method": "The line-up is the mean of 10 stacks in r²SCAN, and the insulator's edges are the median of 6 vibrating cells in dielectric-dependent PBE0. All were quenched with the learned potential PET-MAD. The channel's edges are HSE06's, with spin–orbit coupling. The code is our DFT code, but for the channel's lattice and spin–orbit shift and the permittivity, which are VASP's. The interfaces are abrupt, with no interlayer. A stack has a gap if r²SCAN gives it over 0.3 eV at its one k-point. The others are averaged in, and the barriers are unsound if they are the majority. The optical permittivity is from r²SCAN in VASP.", "check_against_measurements": {"summary": "Barriers for holes were compared with 18 photoemission values from three groups, mostly of simple oxides on GaN. A change of insulator within one group's values was 0.63 eV off, against 1.03 eV for predicting no change, but among the metal oxides alone it was hardly better than predicting no change. Barriers for electrons failed the same check (1.6 eV off, no better than no change), and oxynitrides, the interface's own dipole and the other properties are unchecked.", "properties": {"barrier for holes": {"bar": "missed, with an error in a change of 0.63 eV, where 0.5 was allowed and predicting no change gives 1.03", "least_change_taken_as_resolved": "0.65 eV"}}, "failed": {"barrier for electrons": "an error in a change of 1.63 eV, against a bar of 0.50 and 1.60 for predicting no change"}}, "known_limit": "Against 12 measured cases on GaN and SiC, ten of this method's conduction edges were within about 0.8 eV, as often high as low. MgO's was about 3 eV too low, and that of an oxide of Al and Ti 1.5 eV too high. So a change in the barrier for electrons between insulators was no better than predicting none. Where our DFT code holds a lanthanide's 4f shell in the core, it uses pslibrary's PAW files with an added f projector. That projector was set by agreement with VASP, so a repeat in VASP isn't wholly independent.", "caveats": ["The learned potential treated Sm as Y. DFT has Sm with its 4f shell in the core, so the edges leave out any 4f levels.", "By our own rule, a cell is partly crystallised if its cations' strongest Bragg peak is over half a perfect crystal's. Glassy ones have 0.15 to 0.4 of it, and some lie between.", "The hybrid's gaps of these glasses can miss those of real films by about 2 eV either way. Silica's is 9.9 eV against a measured 8.9 (Afanas'ev and Stesmans, 2000), and MgO's barriers on GaN are 2.3 eV for holes and 0.1 for electrons, against a measured 1.2 and 2.8 (Supardan and colleagues, 2019)."], "against_photoemission": "This very pair wasn't compared. In the check's HfO₂ on GaN, the barrier for holes is 0.31 eV above the median of 2 series of measurements (whose values span 1.3 eV). This design may miss by another amount.", "percent_of_stacks_with_a_gap": 100.0, "channel_gap_ev": 3.154, "values": {"electron_barrier_ev": 1.78, "hole_barrier_ev": 1.257, "insulator_gap_ev": 6.191, "density_g_cm3": 8.868, "optical_permittivity": 4.17}, "standard_errors_of_sampling": {"electron_barrier_ev": 0.072, "hole_barrier_ev": 0.082, "insulator_gap_ev": 0.113, "density_g_cm3": 0.104, "optical_permittivity": 0.048}, "partly_crystallised_but_counted_with_the_rest": {"stacks": "0 of 10", "cells_of_the_glass": "2 of 6"}, "definitions": "The barrier for holes is the channel's valence edge less the insulator's, and that for electrons is the insulator's conduction edge less the channel's. By our own rule, the glass's valence edge passes over one filled level for every 20 anions, which in oxides usually puts it 0.2 to 0.7 eV under the highest, and with nitrogen can put it further. Its conduction edge passes over up to as many empty levels that are spread over fewer than ten atoms.", "run_times": ["r²SCAN and HSE06 on the channel's crystal in our DFT code (4 atoms): 11 s on 16 vCPUs (Intel Xeon).", "melt, quench and vibrations of the glass with PET-MAD, 6 runs (87 atoms): 969 to 1,688 s each on 4 vCPUs (AMD EPYC, Intel Xeon).", "r²SCAN relaxation of the glass in our DFT code, 6 runs (87 atoms): 124 to 703 s each on 16 vCPUs (AMD EPYC, Intel Xeon).", "levels of the glass in our DFT code, once with HSE06 and twice with dielectric-dependent PBE0, 6 runs (87 atoms): 295 to 538 s each on 16 vCPUs (AMD EPYC, Intel Xeon).", "melt and quench of the insulator on the channel with PET-MAD, 10 runs (293 atoms): 997 to 1,511 s each on 16 vCPUs (AMD EPYC, Intel Xeon).", "r²SCAN relaxation of the stack in our DFT code, 10 runs (383 atoms): 609 to 1,025 s each on 16 vCPUs (AMD EPYC, Intel Xeon)."]}